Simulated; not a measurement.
{"formula": "Sc2Zn3Al3", "space_group": "Amm2", "property": "electric field gradients and quadrupole couplings", "method": {"name": "r²SCAN", "program": "dft", "known_error": "In our tests on 74 crystals, 83 quadrupole couplings of various elements lay typically 10% from the measured ones, and within 25% four times in five, though small ones can be far off."}, "notes": ["The gradients are for atoms at rest. Vzz is the tensor's principal value of largest size. A coupling is the size of eQVzz/h, for the isotope's tabulated quadrupole moment Q (Stone, IAEA, INDC(NDS)-0833, 2021). A site's number counts its element's sites in the structure's order."], "caution": "Some of these results are doubtful; see the notes after them.", "structure": {"cell": {"a": 4.55, "b": 5.805, "c": 10.047}, "sites": [["Sc", "2a", 0, 0, 0], ["Sc", "2b", 0.5, 0, 0.3391], ["Zn", "2a", 0, 0, 0.5105], ["Zn", "4e", 0.5, 0.244, 0.5903], ["Al", "2b", 0.5, 0, 0.8281], ["Al", "4d", 0, 0.2404, 0.7465]], "relaxed_in": "r²SCAN", "starting_structure": "a calculated one from the Open Quantum Materials Database"}, "values": {"sites": {"Sc1": {"Vzz_1e21_V_per_m2": 1.23, "asymmetry": 0.02, "isotope": "45Sc", "quadrupole_coupling_size_MHz": 6.56, "highest_NQR_line_MHz": 1.41}, "Sc2": {"Vzz_1e21_V_per_m2": 1.72, "asymmetry": 0.37, "isotope": "45Sc", "quadrupole_coupling_size_MHz": 9.17, "highest_NQR_line_MHz": 1.94}, "Zn1": {"Vzz_1e21_V_per_m2": -2.29, "asymmetry": 0.75, "isotope": "67Zn", "quadrupole_coupling_size_MHz": 6.74, "highest_NQR_line_MHz": 1.86}, "Zn2": {"Vzz_1e21_V_per_m2": 2.93, "asymmetry": 0.66, "isotope": "67Zn", "quadrupole_coupling_size_MHz": 8.65, "highest_NQR_line_MHz": 2.42}, "Al1": {"Vzz_1e21_V_per_m2": 1.8, "asymmetry": 0.29, "Vzz_axis": "along c", "isotope": "27Al", "quadrupole_coupling_size_MHz": 6.38, "highest_NQR_line_MHz": 1.88}, "Al2": {"Vzz_1e21_V_per_m2": 1.35, "asymmetry": 0.57, "Vzz_axis": "at 23° to its shortest bond (to Zn)", "isotope": "27Al", "quadrupole_coupling_size_MHz": 4.78, "highest_NQR_line_MHz": 1.36}}}, "ground_state": {"method": "r²SCAN", "program": "dft", "energy_above_hull_meV_per_atom": 52, "magnetic_order": "none"}, "notes_on_the_results": {"notes": ["By Löwdin's projections, Al1's p orbital along the axis of Vzz holds 0.93 electrons, and the two across it 0.84 each on average; Al2's p orbital along the axis of Vzz holds 0.87 electrons, and the two across it 0.91 each on average. These counts move charge from anions to cations, so they compare only between sites with like neighbours, and to about 0.03 electron. In our tests an imbalance of under 0.2 electron followed the gradient poorly.", "At Sc1, Sc2, Zn1 and Zn2, a coarser mesh of k-points may change the gradient by up to a quarter, or by 0.04 × 10²¹ V/m² where it is small.", "The remaining notes are on the crystal's structure and ground state.", "Another structure of this formula, one from Alexandria in space group Pmmm, lies 25 meV per atom below the crystal."]}, "run_times": {"this_property": ["r²SCAN single point with electric field gradients, 2 runs (8 atoms): 26 s (2,970 k-points) and 27 s (1,600 k-points) on 16 vCPUs (Intel Xeon).", "r²SCAN single point (8 atoms, 720 k-points): 78 s on 16 vCPUs (Intel Xeon).", "Together these used 35 vCPU-minutes."]}}